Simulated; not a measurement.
{"formula": "EuNb2O6", "space_group": "Pnma", "property": "magnetic ground state among collinear orders", "method": {"name": "r²SCAN", "program": "dft", "known_error": "On compounds whose moments are Eu's in our tests, it told rightly whether a magnet has a net moment or is an antiferromagnet in 40 of 65, gave a net moment to 25 of the 51 antiferromagnets, and gave moments to all 6 that have no magnetic order. Its competing phases and elements may have used any of our builds. Put on one zero, their energies agreed within 0.13 meV per atom in nine of ten, but about one magnetic run in fifty ended in another state."}, "notes": ["The moments are spins alone, and a site's is that within a sphere whose radius is about 0.4 of its atom's shortest bond.", "r²SCAN can make the volume of a compound of divalent Eu 5% too small.", "r²SCAN puts europium's filled 4f states too high, so the real gap may be much wider than r²SCAN's."], "caution": "Some of these results are doubtful; see the notes after them.", "values": {"magnetic_order": "antiferromagnetic", "kind_of_order_is_decided_in_this_method": true, "net_moment_μB_per_formula_unit": 0.0, "site_moments_μB": {"Eu": [6.53, -6.53]}, "list_of_orders": [{"order": "the ground state's order (spins opposed in all of the Eu–Eu pairs at 3.95 Å, none at 5.47 Å and all at 6.01 Å)", "energy_meV_per_magnetic_atom": -6.2}, {"order": "spins opposed in all of the Eu–Eu pairs at 3.95 Å, none at 5.47 Å and none at 6.01 Å", "energy_meV_per_magnetic_atom": -5.8}, {"order": "spins opposed in half of the Eu–Eu pairs at 3.95 Å, none at 5.47 Å and all at 6.01 Å", "energy_meV_per_magnetic_atom": -5.1}, {"order": "spins opposed in half of the Eu–Eu pairs at 3.95 Å, all at 5.47 Å and none at 6.01 Å", "energy_meV_per_magnetic_atom": -4.4}, {"order": "parallel spins", "energy_meV_per_magnetic_atom": 0}]}, "structure": {"cell": {"a": 11.141, "b": 7.622, "c": 5.469}, "sites": [["Eu", "4c", 0.0426, 0.25, 0.0434], ["Nb", "8d", 0.1427, 0.5053, 0.5341], ["O", "4c", 0.1458, 0.25, 0.4574], ["O", "4c", 0.3747, 0.25, 0.1462], ["O", "8d", 0.0252, 0.5387, 0.2748], ["O", "8d", 0.2103, 0.0539, 0.8712]], "relaxed_in": "r²SCAN", "starting_structure": "a calculated one from the Materials Project"}, "ground_state": {"method": "r²SCAN", "program": "dft", "energy_above_hull_meV_per_atom": 0}, "notes_on_the_results": {"notes": ["By their coarse meshes of k-points, the list's energies can be several meV off.", "The crystal's relaxation began in space group P2_1/c with 36 atoms in the primitive cell, and ended within 0.03 Å of the higher symmetry of space group Pnma.", "Learned potentials relaxed some other structures of this formula and put them higher, and DFT didn't calculate them, so one may still be lower.", "Spins are opposed in all of the Eu–Eu pairs at 3.96 Å and in none at 5.47 Å. The spins form alternating (110) layers, 3.1 Å apart.", "This is the lowest state found from 14 collinear starts. The list's distances and energies, per Eu, are from rougher runs with fewer k-points, on the structure relaxed from parallel spins. With the two compared states relaxed and with the full k-points, this state lies 6.1 meV per Eu below parallel spins. The list leaves out further states, from −2.9 up."]}}